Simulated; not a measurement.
{"formula": "Cs3Rb2PuO6", "space_group": "C2/m", "property": "magnetic ground state among collinear orders", "method": {"name": "r²SCAN", "program": "dft", "known_error": "On compounds of Ce, Yb and the actinides in our tests, it told rightly whether a magnet has a net moment or is an antiferromagnet in 29 of 41, and gave moments to 30 of 43 that have no magnetic order."}, "notes": ["The moments are spins alone, and a site's is that within a sphere whose radius is about 0.4 of its atom's shortest bond.", "A label such as O1 counts that element's sites, in the structure's order.", "The values with spin–orbit coupling rest on a further run, with no atom moved and the spins started along c. All the others leave it out. A small change in an actinide's spin doesn't show that the coupling matters little.", "A partly filled 5f shell has several states in r²SCAN, and a calculation can end in one that is up to 0.1 eV per atom above the lowest, with another gap and another ranking of the magnetic orders.", "The moments on plutonium are the spins alone, without the orbital moment, which opposes the spin and is usually as large or larger. The real moments on plutonium, and their order, may be quite different, or they may vanish.", "r²SCAN puts the filled 5f levels of plutonium too high and the empty ones too low, so the real gap may be much wider than r²SCAN's, as it was by 1.5 to 2 eV in our tests of three dioxides.", "With spin–orbit coupling a gap in r²SCAN is usually too narrow, so it needn't be nearer the real one than the gap without."], "caution": "Some of these results are doubtful; see the notes after them.", "values": {"magnetic_order": "ferromagnetic", "kind_of_order_is_decided_in_this_method": false, "net_moment_μB_per_formula_unit": 1.0, "magnetisation_T": 0.044, "site_moments_μB": {"Pu": 1.21, "O1": -0.07, "O2": -0.07}, "with_spin_orbit": {"sizes_of_spin_moments_μB": {"Pu": 1.11}, "net_spin_moment_μB_per_formula_unit": 0.96}, "without_it_on_the_same_k_points": {"sizes_of_spin_moments_μB": {"Pu": 1.21}, "net_spin_moment_μB_per_formula_unit": 1.0}, "list_of_orders": [{"order": "spins opposed in half of the Pu–Pu pairs at 6.83 Å and all at 6.86 Å", "energy_meV_per_magnetic_atom": -0.1}, {"order": "spins opposed in none of the Pu–Pu pairs at 6.83 Å and half at 6.86 Å", "energy_meV_per_magnetic_atom": -0.1}, {"order": "spins opposed in half of the Pu–Pu pairs at 6.83 Å and half at 6.86 Å", "energy_meV_per_magnetic_atom": 0.0}, {"order": "spins opposed in all of the Pu–Pu pairs at 6.83 Å and none at 6.86 Å", "energy_meV_per_magnetic_atom": 0.0}, {"order": "parallel spins", "energy_meV_per_magnetic_atom": 0}]}, "structure": {"cell": {"a": 6.857, "b": 11.822, "c": 6.869, "beta": 108.78}, "sites": [["Cs", "2a", 0, 0, 0], ["Cs", "4g", 0, 0.3293, 0], ["Rb", "4h", 0, 0.1661, 0.5], ["Pu", "2d", 0, 0.5, 0.5], ["O", "4i", 0.3223, 0, 0.6873], ["O", "8j", 0.1801, 0.3798, 0.6781]], "relaxed_in": "r²SCAN", "starting_structure": "a calculated one from the Alexandria database"}, "ground_state": {"method": "r²SCAN", "program": "dft", "energy_above_hull_meV_per_atom": 0}, "notes_on_the_results": {"notes": ["By their coarse meshes of k-points, the list's energies can be several meV off.", "The lowest orders that were compared lie within 1 meV per magnetic atom of each other, so in this method the crystal would order only below about 10 K, if at all, unless other pairs of spins couple more strongly.", "The magnetic order is undecided, since the lowest states are too close to rank with confidence. One of them has opposed spins and no net moment, and the values are for another.", "This is the lowest state found from seven collinear starts. The list's distances and energies, per Pu, are from rougher runs with fewer k-points, on the structure relaxed from parallel spins. With the full k-points, and relaxed only where that promised a gain, the best other state lies within 0.1 meV per Pu of it. In the rougher runs, an opposed order at 0.0 meV per Pu has a gap in r²SCAN that is 0.06 eV wider than parallel spins'. The list leaves out further states, from 0.0 up."]}}